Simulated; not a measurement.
{"formula": "Ba3HoPu2O9", "space_group": "P-3m1", "property": "magnetic ground state among collinear orders", "method": {"name": "r²SCAN", "program": "our DFT code", "known_error": "On compounds of Ce, Yb and the actinides in our tests, it told rightly whether a magnet has a net moment or is an antiferromagnet in 29 of 41, and gave moments to 30 of 43 that have no magnetic order."}, "notes": ["The moments are spins alone, and a site's is that within a sphere whose radius is about 0.4 of its atom's shortest bond.", "A label such as O1 counts that element's sites, in the structure's order.", "Ho is calculated as trivalent, with its 4f electrons held in the core, so their moment and levels are left out. Its PAW file is pslibrary's, regenerated with an added f projector that was set by agreement with VASP.", "A partly filled 5f shell has several states in r²SCAN, and a calculation can end in one that is up to 0.1 eV per atom above the lowest, with another gap and another ranking of the magnetic orders.", "The moments on plutonium are the spins alone, without the orbital moment, which opposes the spin and is usually as large or larger. The real moments on plutonium, and their order, may be quite different, or they may vanish.", "r²SCAN can give a metal moments that are too large, or that the real one lacks, and can choose the wrong order."], "caution": "Some of these results are doubtful; see the notes after them.", "structure": {"cell": {"a": 6.158, "c": 7.551}, "sites": [["Ba", "1a", 0, 0, 0], ["Ba", "2d", "1/3", "2/3", 0.3425], ["Ho", "1b", 0, 0, 0.5], ["Pu", "2d", "1/3", "2/3", 0.8321], ["O", "3e", 0.5, 0, 0], ["O", "6i", 0.1698, 0.8302, 0.6692]], "relaxed_in": "r²SCAN", "starting_structure": "a calculated one from the Alexandria database"}, "values": {"magnetic_order_without_4f_moments": "antiferromagnetic", "kind_of_order_is_decided_in_this_method": true, "net_moment_without_4f_moments_μB_per_formula_unit": 0.0, "site_moments_without_4f_moments_μB": {"Pu": [3.15, -3.15], "O1": [0.05, -0.05, 0.0], "O2": [0.04, -0.04]}, "list_of_orders": [{"order": "the ground state's order (spins opposed in 2/3 of the Pu–Pu pairs at 4.36 Å and 5/9 at 6.15 Å)", "energy_meV_per_magnetic_atom": -96}, {"order": "spins opposed in 2/3 of the Pu–Pu pairs at 4.36 Å and 2/3 at 6.15 Å", "energy_meV_per_magnetic_atom": -95}, {"order": "spins opposed in all of the Pu–Pu pairs at 4.36 Å and 1/3 at 6.15 Å", "energy_meV_per_magnetic_atom": -67}, {"order": "spins opposed in 1/3 of the Pu–Pu pairs at 4.36 Å and 5/9 at 6.15 Å", "energy_meV_per_magnetic_atom": -49}, {"order": "parallel spins", "energy_meV_per_magnetic_atom": 0}]}, "ground_state": {"method": "r²SCAN", "program": "our DFT code", "energy_above_hull_meV_per_atom": 16}, "notes_on_the_results": {"notes": ["By their coarse meshes of k-points, the list's energies can be several meV off.", "Spins are opposed in 2/3 of the Pu–Pu pairs at 4.37 Å and in 5/9 at 6.15 Å. The spins form (101) layers 1.4 to 2.9 Å apart, two up and two down. The pairs that O bridges at over 140° are Pu–O–Pu at 4.37 Å (180°), 2/3 opposed.", "This is the lowest state found from 12 collinear starts. The list's distances and energies, per Pu, are from rougher runs with fewer k-points, on the structure relaxed from parallel spins. With the two compared states relaxed and with the full k-points, this state lies 17.6 meV per Pu below parallel spins. The list leaves out further states, from −48 up.", "The list's differences are far larger than the final runs', so its states probably have other fillings of the orbitals, and those differences aren't couplings of the spins.", "The ground state's Fermi level lies less than 0.1 eV above a gap of about 0.7 eV, with 2 electrons between them for every 30 atoms, and less than 0.1 eV below a gap of about 0.7 eV, with 2 holes between them for every 30 atoms. r²SCAN puts the filled 5f levels of plutonium too high and the empty ones too low, which can close a gap. Such salts are usually insulators, so the real crystal may well have a gap.", "Its bands and formation energy have no values with spin–orbit coupling, since VASP, which has to add it for this crystal, doesn't find our DFT code's gap, or its lack of one."]}}